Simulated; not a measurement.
{"formula": "Ba2BiIrO6", "space_group": "P-1", "property": "vacancy", "of": {"defect": "O vacancy", "charge": 0}, "method": {"name": "r²SCAN supercell, relaxed in a fixed cell", "program": "dft", "known_error": "In 25 pure metals the vacancy's energy was 0.3 eV from the measured one on average and up to 1.1 eV off, and O's in twelve oxides 0.8 eV and up to 1.9; no alloy or metallic compound was checked, and of magnetic compounds only two oxides, whose O vacancies were 0.3 and 0.9 eV too high."}, "notes": ["Only the neutral defect was calculated, though in a crystal with a gap a charged one may cost less.", "An element's sites are numbered in the order in which the structure lists them.", "The values leave out spin–orbit coupling.", "The remaining notes are on the crystal's structure and ground state.", "The crystal's structure is within 0.1 Å of space group R-3.", "The magnetic orders were compared without spin–orbit coupling, which is strong on Ir, and can change which is lowest.", "r²SCAN can choose the wrong magnetic order, or give one to a crystal that really has none."], "caution": "The crystal's structure or ground state is in some doubt; see the notes after the results.", "structure": {"cell": {"a": 5.953, "b": 5.959, "c": 5.962, "alpha": 60.95, "beta": 60.95, "gamma": 60.96}, "sites": [["Ba", "2i", 0.2514, 0.2514, 0.2515], ["Bi", "1a", 0, 0, 0], ["Ir", "1h", 0.5, 0.5, 0.5], ["O", "2i", 0.2287, 0.3105, 0.7301], ["O", "2i", 0.265, 0.7761, 0.687], ["O", "2i", 0.3132, 0.7272, 0.2241]], "relaxed_in": "r²SCAN", "starting_structure": "a calculated one from the Materials Project"}, "values": {"formation_energy_with_its_atom_put_in_its_element_eV": null, "element_as": null, "change_of_net_moment_muB": null}, "ground_state": {"method": "r²SCAN", "program": "dft", "energy_above_hull_meV_per_atom": 20, "magnetic_order": "antiferromagnetic"}, "notes_on_the_results": {"notes": ["Its energy isn't settled. The crystal itself has a lower form, into which the defect lets it relax. With the atom put back, the supercell of 60 atoms relaxes to 3 meV per atom under the crystal, or 0.21 eV in all. There O has moved furthest, by 0.12 Å, and to within 0.1 Å the space group is P1. It changes the moments of atoms over 5.0 Å away by up to 0.3 μB, so the supercell has left the crystal's magnetic state. In a supercell of 60 atoms that repeats every 10.3 Å, the calculation gave 2.93 eV for the vacancy on O3, against O₂ molecules. The vacancy is set against the supercell relaxed without it, which lies 0.21 eV under the undistorted crystal. A lone vacancy's energy in this crystal may be very different, so nothing here counts as a value. A learned potential (PET-OMat) gave DFT its first guess.", "The remaining notes are on the crystal's structure and ground state.", "Without a U, the gap in r²SCAN of a compound with moments on an open d shell can be several times too narrow."]}, "run_times": {"this_property": ["The learned potential PET-OMat, relaxations of a supercell with a vacancy (59 atoms, 3 defect positions): 1.7 min on 16 vCPUs (AMD EPYC).", "r²SCAN relaxation in a fixed cell, 7 runs (18 k-points, spin-polarised): from 1.7 min (60 atoms, 8 steps) to 7.2 min (59 atoms, 11 steps) on 16 vCPUs, summing to 25 min.", "r²SCAN single point, 20 runs (spin-polarised): from 13 s (20 atoms, 54 k-points) to 7.1 min (59 atoms, 48 k-points) on 16 vCPUs, summing to 49 min.", "Together these used 20 vCPU-hours.", "Its runs, timed or not, include those on the perfect crystal, but not any shared ones behind its element's energy."]}}